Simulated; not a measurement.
{"formula": "MgNH", "space_group": "P6/m", "property": "electric field gradients and quadrupole couplings", "method": {"name": "r²SCAN", "program": "dft", "known_error": "In our tests on 74 crystals, 83 quadrupole couplings of various elements lay typically 10% from the measured ones, and within 25% four times in five, though small ones can be far off."}, "notes": ["The gradients are for atoms at rest. Vzz is the tensor's principal value of largest size. A coupling is the size of eQVzz/h, for the isotope's tabulated quadrupole moment Q (Stone, IAEA, INDC(NDS)-0833, 2021). A site's number counts its element's sites in the structure's order.", "Our tests had no ²H, and no ¹⁴N in a molecule. Where water or a CH₃, NH₃ or NH₄ group turns, a measured coupling is an average, and can be far smaller.", "The remaining notes are on the crystal's structure and ground state.", "A real form can lie above another if it is made at high pressure or temperature. DFT can also misrank two forms, as r²SCAN puts rutile above anatase, and hcp Co above bcc.", "The gap in r²SCAN is typically 20 to 30% too narrow, by our tests."], "caution": "The crystal's structure or ground state is in some doubt; see the notes after the results.", "structure": {"cell": {"a": 11.551, "c": 3.683}, "sites": [["Mg", "6j", 0.0709, 0.4269, 0], ["Mg", "6k", 0.1342, 0.7181, 0.5], ["N", "6j", 0.1376, 0.632, 0], ["N", "6k", 0.0756, 0.3459, 0.5], ["H", "6j", 0.2377, 0.6649, 0], ["H", "6k", 0.0571, 0.2493, 0.5]], "relaxed_in": "r²SCAN", "starting_structure": "a measured one from the Crystallography Open Database"}, "values": {"sites": {"Mg1": {"Vzz_1e21_V_per_m2": 2.92, "asymmetry": 0.15, "isotope": "25Mg", "quadrupole_coupling_size_MHz": 14.0, "highest_NQR_line_MHz": 4.19}, "Mg2": {"Vzz_1e21_V_per_m2": 2.17, "asymmetry": 0.19, "isotope": "25Mg", "quadrupole_coupling_size_MHz": 10.5, "highest_NQR_line_MHz": 3.12}, "N1": {"Vzz_1e21_V_per_m2": 6.04, "asymmetry": 0.01, "Vzz_axis": "at right angles to c (towards a neighbouring H)", "isotope": "14N", "quadrupole_coupling_size_MHz": 2.99, "highest_NQR_line_MHz": 2.25}, "N2": {"Vzz_1e21_V_per_m2": 6.11, "asymmetry": 0.07, "Vzz_axis": "at right angles to c (towards a neighbouring H)", "isotope": "14N", "quadrupole_coupling_size_MHz": 3.02, "highest_NQR_line_MHz": 2.32}, "H1": {"Vzz_1e21_V_per_m2": 3.95, "asymmetry": 0.02, "isotope": "2H", "quadrupole_coupling_size_MHz": 0.273, "highest_NQR_line_MHz": 0.206}, "H2": {"Vzz_1e21_V_per_m2": 3.79, "asymmetry": 0.05, "isotope": "2H", "quadrupole_coupling_size_MHz": 0.262, "highest_NQR_line_MHz": 0.2}}}, "ground_state": {"method": "r²SCAN", "program": "dft", "energy_above_hull_meV_per_atom": 6, "magnetic_order": "none"}, "notes_on_the_results": {"notes": ["By Löwdin's projections, N1's p orbital along the axis of Vzz holds 1.39 electrons, and the two across it 1.78 each on average; N2's p orbital along the axis of Vzz holds 1.39 electrons, and the two across it 1.77 each on average. These counts move charge from anions to cations, so they compare only between sites with like neighbours, and to about 0.03 electron. In our tests such counts followed large changes of a gradient, but not always those of about 10%.", "The remaining notes are on the crystal's structure and ground state.", "The crystal lies 6 meV per atom above another structure of this formula, one from our own calculations in space group Pnma."]}, "run_times": {"this_property": ["r²SCAN single point with electric field gradients (36 atoms, 160 k-points): 9 s on 16 vCPUs (AMD EPYC).", "r²SCAN single point (36 atoms, 160 k-points): 14 s on 16 vCPUs (AMD EPYC).", "Together these used 6.1 vCPU-minutes."]}}